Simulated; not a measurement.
{"formula": "La3NiPd", "space_group": "P2_1/m", "property": "plasma frequency and Fermi velocity", "method": {"name": "r²SCAN", "program": "The DFT code and BoltzTraP2 26.3.1", "known_error": "In our tests on 28 metals, its plasma frequencies missed the measured ones by 13% in the median and were mostly too high, most of all in the magnets Fe and FeSn, at 1.7 and 2.6 times the measured."}, "notes": ["BoltzTraP2 interpolated the bands from 4248 irreducible k-points. The sums over the Fermi surface are at 300 K, without spin–orbit coupling. The plasma frequency is Drude's, unscreened. All electrons are taken to have one mean free path λ, which isn't calculated. Correlations that make electrons heavier are left out."], "values": {"plasma_frequency_eV": 2.2, "rms_fermi_velocity_1e5_m_per_s": 2.5, "resistivity_times_mean_free_path_1e-16_ohm_m2": 27.4, "lowest_plasma_frequency_eV": 1.87, "highest_plasma_frequency_eV": 2.69, "resistivity_times_mean_free_path_along_best_axis_1e-16_ohm_m2": 19.5, "resistivity_times_mean_free_path_along_worst_axis_1e-16_ohm_m2": 34.7}, "structure": {"cell": {"a": 8.469, "b": 3.988, "c": 8.432, "beta": 107.58}, "sites": [["La", "2e", 0.0609, 0.25, 0.2471], ["La", "2e", 0.3208, 0.25, 0.9771], ["La", "2e", 0.6509, 0.25, 0.3949], ["Ni", "2e", 0.071, 0.25, 0.5795], ["Pd", "2e", 0.6438, 0.25, 0.7509]], "relaxed_in": "r²SCAN", "starting_structure": "a calculated one from the Alexandria database"}, "ground_state": {"method": "r²SCAN", "program": "dft", "energy_above_hull_meV_per_atom": 36, "magnetic_order": "none"}, "notes_on_the_results": {"notes": ["The plasma frequency is 2.69 eV along b, 1.97 at 8° from [10−1] and 1.87 at 8° from [101], with a root mean square of 2.20. On their own k-mesh, these sums have 0.81 states per eV and atom at the Fermi level.", "The resistivity times λ is 19.5 × 10⁻¹⁶ Ω m² along b, 33.7 at 7° from [10−1] and 34.7 at 7° from [101], with a harmonic mean of 27.4.", "The remaining notes are on the crystal's structure and ground state.", "Another structure of this formula, one from Alexandria in space group C2/m, lies 6 meV per atom below the crystal."]}, "run_times": {"this_property": ["r²SCAN single point with band energies, 13 runs (10 atoms, 168 k-points): from 15 s (bands at 88 k-points) to 60 s (bands at 1,062 k-points) on 16 vCPUs, summing to 7.7 min.", "BoltzTraP2, band interpolation and Boltzmann transport, 4 runs (10 atoms, 9 bands): from 3 s (88 irreducible k-points) to 11 s (1,530 irreducible k-points) on 4 vCPUs (AMD EPYC), summing to 20 s.", "BoltzTraP2, band interpolation and Boltzmann transport (10 atoms, 9 bands, 4,248 irreducible k-points): 45 s on 32 vCPUs (AMD EPYC).", "Together these used 2.5 vCPU-hours."]}}